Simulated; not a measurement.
{"material": "amorphous Sc₂O₃ on monolayer WSe₂", "family": "amorphous insulators on monolayer channels", "design": {"channel": "WSe2", "host": "Sc", "guest": null, "share": 0.3, "nitrogen": 0}, "what": "one periodic stack of amorphous Sc₂O₃ and monolayer WSe₂, with two interfaces", "formula": "Sc50W12H8O79Se24", "method": "A stack is periodic, with one perfect trigonal prismatic sheet of 12 formula units between the two faces of a film of the insulator. The film was melted and quenched alone by the learned potential PET-MAD, with every mass set to 25 u, and four hydrogens on each face, which extra anions balance (two H₂O in an oxide). Restraints kept it within 21 Å, the anions apart, and each hydrogen on an anion near its face. That potential, with D3's dispersion, laid the sheet on the film and set the stack's height. Then r²SCAN+rVV10 relaxed its atoms for up to about eight steps at Γ, and r²SCAN at one other k-point lined up the sheet and the film's middle by the potentials at their atoms. The insulator's edges are medians over 6 cells of the glass alone, which PET-MAD quenched and r²SCAN relaxed. They are from PBE0 with 1/ε∞ of exact exchange, in one snapshot of PET-MAD's zero-point and 300 K vibrations. The sheet is cut from the 2H crystal, as r²SCAN+rVV10 relaxes that. Its edges are the free sheet's in HSE06, each moved as spin–orbit coupling moves r²SCAN's. The code is our DFT code, but for the crystal, the spin–orbit shifts and the glass's ε∞, which are VASP's.", "check_against_measurements": {"summary": "This method failed its check, against 20 barriers for holes by photoemission on MoS₂ and WS₂ of one or more layers. A change of insulator was 1.31 eV off (root mean square), where 0.5 was allowed and predicting no change gives 1.28. The values were 1.0 eV off, and the worst, one each of TiO₂ and ZnO, 2.5 eV. Three changes of channel on silica were 0.95 eV off, against 0.57. Six conduction edges by internal photoemission were from 0.4 eV too low to 1.4 eV too high. These figures are from before hydrogen was tethered to the anions in the melt. The channel's gap, which the barrier for electrons subtracts, is unchecked, as are the density, the permittivity and the bonds.", "properties": {}}, "caveats": ["The barriers rest on the dipoles of the film's faces, which the potential and the assumed amount of hydrogen set, and the standard errors leave that out. The potential feels no long-range field, and nothing keeps a film unpolarised. So a stack's barriers are for the film's middle, between faces whose own can differ by 2 eV. An insulator that is grown on a sheet may meet it quite differently, and its screening of the sheet's gap isn't included.", "A stack has a gap if r²SCAN gives it over 0.3 eV at its one k-point. The others are averaged in, and the mean is unsound if they are the majority.", "By our own rule, a cell is partly crystallised if its cations' strongest Bragg peak is over half a perfect crystal's. Glassy ones have 0.15 to 0.4 of it, and some lie between.", "The hybrid's gaps of these glasses can miss those of real films by about 2 eV either way. Silica's is 9.9 eV against a measured 8.9 (Afanas'ev and Stesmans, 2000).", "The quick quench leaves defects in some films, such as molecules of water, or silicon with under four anions."], "this_stack": {"electron_barrier_ev": 2.507, "hole_barrier_ev": 1.508, "r2scan_gap_at_one_k_point_ev": 2.27}, "mean_of_all_stacks": {"electron_barrier_ev": 1.898, "hole_barrier_ev": 2.117, "percent_with_a_gap": 100.0}, "partly_crystallised": false, "strongest_bragg_peak_of_the_cations": 0.414, "closest_pair_across_without_hydrogen": {"atoms": "Se–O", "angstrom": 2.93}, "hydrogens_on_no_anion": 0, "quench_ps": 14.4, "structure_from_learned_potential": {"lattice_angstrom": [[11.424, 0.0, 0.0], [-5.712, 9.894, 0.0], [0.0, 0.0, 24.15]], "sites_fractional": [["W", 0.1767, 0.6561, 0.0692], ["Se", 0.8444, 0.3242, 0.0015], ["Se", 0.8436, 0.3223, 0.1386], ["W", 0.3444, 0.9921, 0.0682], ["Se", 0.0083, 0.6547, 0.0024], ["Se", 0.0117, 0.658, 0.1388], ["W", 0.1773, 0.1573, 0.0694], ["Se", 0.8444, 0.8233, 0.9999], ["Se", 0.8439, 0.8247, 0.1383], ["W", 0.3449, 0.4902, 0.0693], ["Se", 0.0112, 0.1575, 0.0003], ["Se", 0.0096, 0.1556, 0.138], ["W", 0.5128, 0.8242, 0.0676], ["Se", 0.1774, 0.4897, 0.0005], ["Se", 0.1778, 0.4901, 0.1374], ["W", 0.5109, 0.3239, 0.0697], ["Se", 0.1762, 0.9901, 0.0003], ["Se", 0.1779, 0.991, 0.1379], ["W", 0.6779, 0.6578, 0.0693], ["Se", 0.3445, 0.3235, 0.0005], ["Se", 0.3442, 0.3236, 0.1386], ["W", 0.8435, 0.9902, 0.0687], ["Se", 0.511, 0.6556, 0.9998], ["Se", 0.5118, 0.6582, 0.1374], ["W", 0.6768, 0.1562, 0.0691], ["Se", 0.3428, 0.823, 0.9996], ["Se", 0.3462, 0.8248, 0.1351], ["W", 0.843, 0.49, 0.0708], ["Se", 0.5118, 0.1587, 0.9999], ["Se", 0.5104, 0.1564, 0.1379], ["W", 0.0102, 0.824, 0.0698], ["Se", 0.6775, 0.4906, 0.0014], ["Se", 0.6767, 0.4911, 0.139], ["W", 0.0108, 0.3228, 0.0694], ["Se", 0.6785, 0.9915, 0.999], ["Se", 0.6767, 0.9894, 0.1377], ["O", 0.3367, 0.823, 0.478], ["Sc", 0.3287, 0.3884, 0.7479], ["Sc", 0.1144, 0.2733, 0.5063], ["Sc", 0.9854, 0.4968, 0.5953], ["O", 0.2166, 0.9467, 0.3926], ["O", 0.6903, 0.0848, 0.53], ["O", 0.5371, 0.1973, 0.6212], ["Sc", 0.1742, 0.7601, 0.8168], ["O", 0.0352, 0.6877, 0.3193], ["O", 0.7547, 0.322, 0.721], ["O", 0.0665, 0.3646, 0.5786], ["Sc", 0.4776, 0.3427, 0.5026], ["Sc", 0.6658, 0.2492, 0.544], ["O", 0.4645, 0.1575, 0.5201], ["Sc", 0.0667, 0.4753, 0.7686], ["O", 0.979, 0.9355, 0.3646], ["O", 0.4764, 0.5749, 0.7659], ["Sc", 0.133, 0.7447, 0.5084], ["O", 0.3146, 0.3589, 0.4933], ["O", 0.3636, 0.8877, 0.7887], ["O", 0.0958, 0.9924, 0.702], ["Sc", 0.28, 0.6798, 0.4168], ["O", 0.5749, 0.8666, 0.8272], ["Sc", 0.3381, 0.4467, 0.4208], ["Sc", 0.6625, 0.6246, 0.7288], ["O", 0.8429, 0.5727, 0.3995], ["O", 0.9402, 0.0365, 0.7966], ["Sc", 0.3206, 0.3155, 0.2958], ["O", 0.1053, 0.1092, 0.46], ["O", 0.5216, 0.0972, 0.3206], ["O", 0.2822, 0.5873, 0.6253], ["O", 0.773, 0.0791, 0.3687], ["Sc", 0.6679, 0.1636, 0.6697], ["Sc", 0.7902, 0.9089, 0.3749], ["Sc", 0.3235, 0.9892, 0.3187], ["O", 0.2507, 0.8664, 0.2509], ["O", 0.2732, 0.131, 0.3067], ["O", 0.5064, 0.1064, 0.7272], ["O", 0.5426, 0.0419, 0.4269], ["O", 0.2759, 0.1557, 0.6132], ["Sc", 0.5896, 0.3059, 0.7578], ["Sc", 0.0886, 0.373, 0.3293], ["Sc", 0.9791, 0.4339, 0.4501], ["O", 0.9245, 0.3003, 0.8056], ["O", 0.6789, 0.3964, 0.331], ["O", 0.4629, 0.7991, 0.6996], ["Sc", 0.1568, 0.0922, 0.3838], ["O", 0.0222, 0.4733, 0.2673], ["O", 0.1483, 0.9115, 0.7929], ["Sc", 0.4258, 0.7278, 0.778], ["O", 0.9573, 0.5371, 0.5159], ["Sc", 0.0817, 0.0798, 0.6333], ["O", 0.0335, 0.4912, 0.6853], ["O", 0.737, 0.2975, 0.4521], ["Sc", 0.8535, 0.6013, 0.8396], ["O", 0.6306, 0.4603, 0.6794], ["Sc", 0.5234, 0.8926, 0.5179], ["O", 0.6248, 0.6871, 0.6462], ["O", 0.2517, 0.9016, 0.6669], ["O", 0.4313, 0.9094, 0.5859], ["Sc", 0.0119, 0.7721, 0.3903], ["O", 0.8358, 0.7681, 0.8344], ["O", 0.7319, 0.7221, 0.3985], ["Sc", 0.8738, 0.1662, 0.5832], ["O", 0.4461, 0.6509, 0.4129], ["O", 0.2348, 0.5571, 0.3398], ["Sc", 0.5702, 0.9681, 0.3528], ["O", 0.3299, 0.4046, 0.6672], ["O", 0.1385, 0.35, 0.746], ["Sc", 0.145, 0.3974, 0.6561], ["O", 0.9386, 0.2504, 0.4813], ["O", 0.6928, 0.9053, 0.4543], ["Sc", 0.6459, 0.5364, 0.371], ["O", 0.008, 0.1057, 0.5575], ["Sc", 0.1963, 0.6807, 0.2878], ["O", 0.9419, 0.3798, 0.3691], ["Sc", 0.3151, 0.7724, 0.6395], ["O", 0.2151, 0.9534, 0.5215], ["Sc", 0.9299, 0.1664, 0.7474], ["O", 0.7392, 0.8256, 0.7425], ["Sc", 0.5971, 0.2368, 0.3873], ["O", 0.0003, 0.8927, 0.5973], ["O", 0.0496, 0.7184, 0.8832], ["O", 0.8096, 0.2993, 0.6046], ["O", 0.6813, 0.4305, 0.5356], ["O", 0.7228, 0.0326, 0.6324], ["O", 0.4264, 0.2136, 0.4182], ["O", 0.8929, 0.72, 0.7123], ["O", 0.7103, 0.5052, 0.7799], ["O", 0.0999, 0.6556, 0.4289], ["O", 0.741, 0.6825, 0.5273], ["O", 0.4682, 0.4935, 0.328], ["O", 0.235, 0.617, 0.803], ["O", 0.1325, 0.7078, 0.5926], ["Sc", 0.757, 0.1211, 0.4498], ["Sc", 0.8526, 0.5201, 0.7085], ["Sc", 0.6216, 0.7067, 0.4708], ["O", 0.2047, 0.2944, 0.3629], ["Sc", 0.9739, 0.8856, 0.764], ["Sc", 0.0358, 0.9571, 0.5157], ["Sc", 0.6569, 0.8758, 0.6798], ["O", 0.3869, 0.2488, 0.7387], ["O", 0.5053, 0.7145, 0.5359], ["O", 0.3579, 0.6658, 0.2485], ["Sc", 0.7577, 0.8865, 0.8207], ["O", 0.6238, 0.8335, 0.3215], ["Sc", 0.5626, 0.0289, 0.7907], ["O", 0.4914, 0.4432, 0.5807], ["Sc", 0.7005, 0.5705, 0.5985], ["Sc", 0.362, 0.0251, 0.4567], ["O", 0.1689, 0.3276, 0.2573], ["Sc", 0.4469, 0.588, 0.6021], ["Sc", 0.2915, 0.018, 0.7347], ["O", 0.3595, 0.8146, 0.3453], ["O", 0.559, 0.4924, 0.4448], ["O", 0.1774, 0.4661, 0.4477], ["Sc", 0.0383, 0.7888, 0.6478], ["Sc", 0.4508, 0.6657, 0.3238], ["O", 0.9891, 0.5992, 0.7835], ["Sc", 0.4436, 0.3131, 0.6461], ["O", 0.7725, 0.4312, 0.8838], ["O", 0.9821, 0.78, 0.4758], ["O", 0.6044, 0.2071, 0.8284], ["Sc", 0.8125, 0.5804, 0.4835], ["Sc", 0.3564, 0.041, 0.5884], ["O", 0.722, 0.0592, 0.7406], ["O", 0.9928, 0.1848, 0.6647], ["O", 0.8786, 0.5843, 0.6263], ["Sc", 0.8833, 0.4924, 0.3307], ["H", 0.1761, 0.3753, 0.2233], ["H", 0.3057, 0.8953, 0.2179], ["H", 0.4139, 0.7254, 0.2196], ["H", 0.9972, 0.4403, 0.23], ["H", 0.8122, 0.417, 0.9163], ["H", 0.0572, 0.7941, 0.9037], ["H", 0.6587, 0.2768, 0.8565], ["H", 0.839, 0.2935, 0.8145]]}, "structure_after_r2scan": {"lattice_angstrom": [[11.424, 0.0, 0.0], [-5.712, 9.894, 0.0], [0.0, 0.0, 24.15]], "sites_fractional": [["W", 0.1551, 0.6112, 0.0625], ["Se", 0.8224, 0.2781, 0.9946], ["Se", 0.8223, 0.2768, 0.1328], ["W", 0.3227, 0.946, 0.0623], ["Se", 0.9868, 0.6088, 0.9948], ["Se", 0.9899, 0.6121, 0.1328], ["W", 0.1556, 0.1118, 0.0632], ["Se", 0.8229, 0.7776, 0.9938], ["Se", 0.8232, 0.7785, 0.1322], ["W", 0.3233, 0.4452, 0.0628], ["Se", 0.9894, 0.1116, 0.9937], ["Se", 0.989, 0.1111, 0.1326], ["W", 0.4902, 0.7781, 0.0619], ["Se", 0.1557, 0.4443, 0.9936], ["Se", 0.1561, 0.4456, 0.1313], ["W", 0.4893, 0.2782, 0.0637], ["Se", 0.1554, 0.9457, 0.9938], ["Se", 0.1561, 0.9453, 0.132], ["W", 0.6562, 0.6112, 0.0632], ["Se", 0.3232, 0.2781, 0.9941], ["Se", 0.3224, 0.2785, 0.1326], ["W", 0.8231, 0.945, 0.063], ["Se", 0.4901, 0.6107, 0.9933], ["Se", 0.49, 0.6119, 0.1317], ["W", 0.6555, 0.1107, 0.0631], ["Se", 0.322, 0.7781, 0.9929], ["Se", 0.3233, 0.7788, 0.1299], ["W", 0.8217, 0.4441, 0.0641], ["Se", 0.4902, 0.1129, 0.9937], ["Se", 0.4888, 0.1105, 0.1324], ["W", 0.9896, 0.7779, 0.0631], ["Se", 0.6556, 0.4441, 0.9946], ["Se", 0.6554, 0.445, 0.1332], ["W", 0.9892, 0.2774, 0.0632], ["Se", 0.6571, 0.9456, 0.9933], ["Se", 0.6555, 0.9437, 0.132], ["O", 0.3434, 0.8355, 0.4796], ["Sc", 0.3313, 0.3996, 0.7496], ["Sc", 0.1189, 0.2867, 0.5081], ["Sc", 0.9895, 0.5091, 0.5964], ["O", 0.2236, 0.9564, 0.394], ["O", 0.6963, 0.098, 0.5318], ["O", 0.5425, 0.2097, 0.6227], ["Sc", 0.1762, 0.7732, 0.8198], ["O", 0.0474, 0.7011, 0.3205], ["O", 0.7582, 0.3341, 0.7243], ["O", 0.0717, 0.3779, 0.5805], ["Sc", 0.4831, 0.3558, 0.5051], ["Sc", 0.67, 0.2612, 0.5466], ["O", 0.4695, 0.1699, 0.5216], ["Sc", 0.0688, 0.4876, 0.7714], ["O", 0.9864, 0.9469, 0.3667], ["O", 0.4782, 0.5867, 0.7668], ["Sc", 0.1391, 0.7568, 0.5104], ["O", 0.3212, 0.3748, 0.4961], ["O", 0.3644, 0.9001, 0.791], ["O", 0.0998, 0.0028, 0.7031], ["Sc", 0.2861, 0.6914, 0.4184], ["O", 0.5768, 0.8769, 0.8287], ["Sc", 0.3431, 0.4571, 0.4225], ["Sc", 0.6648, 0.6361, 0.7301], ["O", 0.8518, 0.5844, 0.4001], ["O", 0.9443, 0.05, 0.7974], ["Sc", 0.3292, 0.3258, 0.2992], ["O", 0.113, 0.1224, 0.4621], ["O", 0.5246, 0.106, 0.3222], ["O", 0.2872, 0.5998, 0.6293], ["O", 0.7793, 0.0901, 0.3708], ["Sc", 0.6719, 0.1765, 0.6721], ["Sc", 0.7966, 0.9196, 0.3779], ["Sc", 0.3272, 0.9964, 0.319], ["O", 0.2667, 0.8749, 0.2487], ["O", 0.2789, 0.1397, 0.3081], ["O", 0.5097, 0.1185, 0.7291], ["O", 0.5484, 0.0539, 0.4283], ["O", 0.2815, 0.1658, 0.6162], ["Sc", 0.5931, 0.3179, 0.7611], ["Sc", 0.0956, 0.3834, 0.3308], ["Sc", 0.9836, 0.4473, 0.4507], ["O", 0.9255, 0.3119, 0.8079], ["O", 0.6842, 0.4079, 0.3325], ["O", 0.4666, 0.8148, 0.7033], ["Sc", 0.1652, 0.1034, 0.3861], ["O", 0.0318, 0.4851, 0.2679], ["O", 0.1495, 0.9231, 0.7948], ["Sc", 0.4268, 0.7374, 0.7808], ["O", 0.9616, 0.5495, 0.517], ["Sc", 0.0875, 0.0938, 0.6352], ["O", 0.0359, 0.5033, 0.6877], ["O", 0.7416, 0.3096, 0.4524], ["Sc", 0.8557, 0.6142, 0.8404], ["O", 0.636, 0.4718, 0.6812], ["Sc", 0.5293, 0.9047, 0.5202], ["O", 0.6253, 0.6971, 0.6483], ["O", 0.2564, 0.9135, 0.6687], ["O", 0.4369, 0.9216, 0.588], ["Sc", 0.0196, 0.7841, 0.3919], ["O", 0.838, 0.7817, 0.8361], ["O", 0.7416, 0.7338, 0.4026], ["Sc", 0.8777, 0.1774, 0.5856], ["O", 0.4518, 0.6613, 0.4149], ["O", 0.2408, 0.5673, 0.3417], ["Sc", 0.5767, 0.9791, 0.3547], ["O", 0.3316, 0.4132, 0.6687], ["O", 0.1417, 0.3638, 0.748], ["Sc", 0.1484, 0.4109, 0.6586], ["O", 0.9436, 0.2643, 0.4826], ["O", 0.6961, 0.9165, 0.4561], ["Sc", 0.654, 0.5491, 0.3729], ["O", 0.0136, 0.119, 0.5592], ["Sc", 0.2048, 0.6898, 0.2888], ["O", 0.9493, 0.3944, 0.3694], ["Sc", 0.3202, 0.7854, 0.642], ["O", 0.2212, 0.9653, 0.5232], ["Sc", 0.9335, 0.1801, 0.7489], ["O", 0.7445, 0.8379, 0.7433], ["Sc", 0.5998, 0.2473, 0.3883], ["O", 0.0075, 0.9067, 0.5987], ["O", 0.049, 0.7389, 0.8856], ["O", 0.8147, 0.3118, 0.6068], ["O", 0.687, 0.443, 0.5373], ["O", 0.7255, 0.0445, 0.6346], ["O", 0.4279, 0.2238, 0.4192], ["O", 0.8953, 0.7307, 0.7142], ["O", 0.71, 0.5169, 0.7827], ["O", 0.1066, 0.6677, 0.4309], ["O", 0.7465, 0.6951, 0.5294], ["O", 0.4749, 0.5043, 0.331], ["O", 0.2359, 0.6295, 0.8065], ["O", 0.1378, 0.7193, 0.5945], ["Sc", 0.7623, 0.1342, 0.4515], ["Sc", 0.8571, 0.5319, 0.7096], ["Sc", 0.6254, 0.7177, 0.473], ["O", 0.2112, 0.3043, 0.3647], ["Sc", 0.9761, 0.8982, 0.7647], ["Sc", 0.0422, 0.9697, 0.5176], ["Sc", 0.6585, 0.8871, 0.682], ["O", 0.3906, 0.2611, 0.741], ["O", 0.5093, 0.7252, 0.5379], ["O", 0.3625, 0.6659, 0.2488], ["Sc", 0.7611, 0.9006, 0.8207], ["O", 0.63, 0.8426, 0.3247], ["Sc", 0.5643, 0.0384, 0.7923], ["O", 0.4966, 0.4537, 0.583], ["Sc", 0.7053, 0.5824, 0.6], ["Sc", 0.3673, 0.0357, 0.4585], ["O", 0.1864, 0.3483, 0.2584], ["Sc", 0.4488, 0.5967, 0.6037], ["Sc", 0.2946, 0.0291, 0.7369], ["O", 0.3671, 0.8231, 0.3462], ["O", 0.5668, 0.5037, 0.4467], ["O", 0.1817, 0.4765, 0.4478], ["Sc", 0.0435, 0.8016, 0.6495], ["Sc", 0.4568, 0.6754, 0.326], ["O", 0.9914, 0.6122, 0.7855], ["Sc", 0.4484, 0.3245, 0.6486], ["O", 0.7909, 0.4436, 0.8854], ["O", 0.9888, 0.7924, 0.4772], ["O", 0.6075, 0.2169, 0.8312], ["Sc", 0.817, 0.5939, 0.4844], ["Sc", 0.3613, 0.0527, 0.5902], ["O", 0.7256, 0.071, 0.743], ["O", 0.996, 0.1971, 0.6664], ["O", 0.8837, 0.5971, 0.628], ["Sc", 0.8895, 0.5047, 0.3305], ["H", 0.2108, 0.4191, 0.2313], ["H", 0.3361, 0.9051, 0.2208], ["H", 0.4184, 0.7237, 0.2195], ["H", 0.0141, 0.4514, 0.2305], ["H", 0.8579, 0.4286, 0.903], ["H", 0.0489, 0.8205, 0.8959], ["H", 0.6659, 0.2849, 0.8589], ["H", 0.8383, 0.3053, 0.8125]]}, "definitions": "The barrier for holes is the channel's valence edge less the insulator's, and that for electrons is the insulator's conduction edge less the channel's. By our own rule, the glass's valence edge passes over one filled level for every 20 anions, which in oxides usually puts it 0.2 to 0.7 eV under the highest, and with nitrogen can put it further. Its conduction edge passes over up to as many empty levels that are spread over fewer than ten atoms.", "run_times": ["r²SCAN and HSE06 on the channel in our DFT code, 2 runs (3 to 12 atoms): 24 to 45 s each on 16 vCPUs (AMD EPYC, Intel Xeon).", "melt, quench and vibrations of the glass with PET-MAD, 6 runs (105 atoms): 959 to 2,937 s each on 4 vCPUs (AMD EPYC, Intel Xeon).", "r²SCAN relaxation of the glass in our DFT code, 6 runs (105 atoms): 75 to 466 s each on 16 vCPUs (AMD EPYC, Intel Xeon).", "levels of the glass in our DFT code, once with HSE06 and twice with dielectric-dependent PBE0, 6 runs (105 atoms): 253 to 497 s each on 16 vCPUs (AMD EPYC).", "melt and quench of the film with PET-MAD, 16 runs (137 atoms): 1,564 to 3,142 s each on 4 vCPUs (AMD EPYC).", "relaxation of the sheet on the film with PET-MAD and D3, 16 runs (173 atoms): 366 to 597 s each on 4 vCPUs (AMD EPYC, Intel Xeon).", "r²SCAN+rVV10 relaxation of the stack in our DFT code, 16 runs (173 atoms): 78 to 291 s each on 16 vCPUs (AMD EPYC, Intel Xeon)."]}